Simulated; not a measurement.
{"formula": "K5TlCl6", "space_group": "C2/m", "property": "spin–orbit splittings at the band edges", "method": {"name": "r²SCAN with spin–orbit coupling", "program": "dft", "known_error": "In our tests on 11 semiconductors with no atom heavier than tellurium, r²SCAN's split-off energies were typically 5% under the measured ones (in Carrier and Wei, arXiv:cond-mat/0403409), while its gaps are usually too narrow, and its spin splittings have had only one test against measurement (Sakano et al., arXiv:1205.3005)."}, "notes": ["The bands, and so the gap, were made self-consistent with spin–orbit coupling, with no atom moved.", "The crystal has an inversion, which with time reversal keeps every level twofold, so no band's spins are split.", "The ground state's gap with the coupling is from another run, whose band edges were sought in another way.", "Coordinates of k are in the reciprocal axes of the conventional cell.", "The remaining notes are on the crystal's structure and ground state.", "Without spin–orbit coupling, the gap in r²SCAN+rVV10 of a halide of Tl or Pb is typically about 10% too narrow.", "With spin–orbit coupling a gap in r²SCAN+rVV10 is usually too narrow, so it needn't be nearer the real one than the gap without."], "structure": {"cell": {"a": 7.668, "b": 13.274, "c": 7.662, "beta": 109.49}, "sites": [["K", "2a", 0, 0, 0], ["K", "4g", 0, 0.3357, 0], ["K", "4h", 0, 0.1672, 0.5], ["Tl", "2d", 0, 0.5, 0.5], ["Cl", "4i", 0.2449, 0, 0.7522], ["Cl", "8j", 0.2458, 0.1695, 0.2463]], "relaxed_in": "r²SCAN+rVV10", "starting_structure": "a calculated one from the Alexandria database"}, "values": {"r²SCAN_gap_without_the_coupling_eV": 4.97, "r²SCAN_gap_with_the_coupling_eV": 4.57, "valence_top_at": "zone-boundary point k = (0, 0, 0.5)", "conduction_bottom_at": "zone-boundary point k = (0, 0, 0.5)", "valence_spin_splitting_meV": 0, "valence_spin_splitting_coefficient_α_eV_Å": 0, "conduction_spin_splitting_meV": 0, "conduction_spin_splitting_coefficient_α_eV_Å": 0}, "ground_state": {"method": "r²SCAN+rVV10", "program": "dft", "energy_above_hull_meV_per_atom": 6, "magnetic_order": "none"}, "notes_on_the_results": {"notes": ["Without the coupling, the conduction edge at the zone-boundary point k = (0, 0, 0.5) has three levels within 677 meV. With it, the second pair of levels there lies 879 meV higher than the first, and the third 1.31 eV higher. The closest fit to one threefold level has a split-off energy of 939 meV. That doesn't count as a value, since levels so far apart may be unrelated, and fit by chance.", "Without the coupling, the valence edge isn't a threefold level that lies clear of the other bands, so it gets no split-off energy."]}, "run_times": {"this_property": ["r²SCAN single point, 2 runs (12 atoms): 9 s (3×3×3 k-mesh) and 22 s (5×5×5 k-mesh) on 4 vCPUs (Intel Xeon).", "r²SCAN single point with band energies (12 atoms, 3×3×3 k-mesh, bands at 72 k-points): 12 s on 16 vCPUs (Intel Xeon).", "r²SCAN single point with band energies (12 atoms, 3×3×3 k-mesh, bands at 37 k-points): 17 s on 4 vCPUs (Intel Xeon).", "r²SCAN+SOC single point with band energies (12 atoms, 3×3×3 k-mesh, with a search for the band edges over many further k-points): 12 s on 16 vCPUs (Intel Xeon).", "Together these used 9.6 vCPU-minutes."]}}